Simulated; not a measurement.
{"formula": "K3CrS4", "space_group": "Fmm2", "property": "Bader charges", "method": {"name": "r²SCAN+rVV10, with Bader's analysis of the density", "program": "our DFT code", "known_error": "In our tests on over 100 crystals, our DFT code's and VASP's mean charges of an element differed by 0.01 e in the median, and by about 0.3 e at most, in perchlorates, where our DFT code's match a calculation with all the electrons."}, "notes": ["Sites are numbered by element in the order of the structure's list, and are given only where an element's atoms differ by 0.05 e or more.", "A Bader charge is not an oxidation state: in a salt it's usually smaller, and in an alloy it also counts how the atoms share the space.", "Our own script averages the atoms' charges, and gives any maximum of the density on a bond between two like atoms of a non-metal or metalloid to those atoms.", "Electrons between the atoms, as in an electride, count as an atom's unless the density has a maximum there.", "The remaining notes are on the crystal's structure and ground state.", "Without a U, r²SCAN+rVV10 can turn an insulating sulfide or selenide with moments into a metal, as r²SCAN did GaV₄S₈ in our tests, though most such metals had no gap in HSE06 either.", "r²SCAN+rVV10 can give a metal moments that are too large, or that the real one lacks, and can choose the wrong order."], "values": {"mean_charges_e": {"K": 0.81, "Cr": 1.39, "S": -0.96}, "charges_of_unlike_sites_e": {"S1": -1.0, "S2": -0.92}, "mean_basin_volumes_Å3": {"K": 21.6, "Cr": 10.1, "S": 34.9}}, "structure": {"cell": {"a": 9.652, "b": 11.637, "c": 7.638}, "sites": [["K", "4a", 0, 0, 0], ["K", "8b", 0.25, 0.25, 0.0757], ["Cr", "4a", 0, 0, 0.4965], ["S", "8c", 0, 0.1545, 0.3418], ["S", "8d", 0.1765, 0, 0.6607]], "relaxed_in": "r²SCAN+rVV10", "starting_structure": "a calculated one, made by putting other elements into a structure from the Materials Project or the Crystallography Open Database and relaxing it with the learned potential PET-OMat"}, "ground_state": {"method": "r²SCAN+rVV10", "program": "our DFT code", "energy_above_hull_meV_per_atom": 87, "magnetic_order": "ferromagnetic"}, "notes_on_the_results": {"notes": ["The remaining notes are on the crystal's structure and ground state.", "The crystal's relaxation began in space group I-43m with 8 atoms in the primitive cell, and didn't keep that symmetry.", "Another structure of this formula, one from Alexandria in space group Pnma, lies 48 meV per atom below the crystal."]}, "run_times": {"this_property": ["Our DFT code, r²SCAN+rVV10 single point with Bader charges (16 atoms, 256 k-points, spin-polarised): 2.5 min on 16 vCPUs (Intel Xeon)."]}}